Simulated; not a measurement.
{"formula": "ScZrGa2", "space_group": "Amm2", "property": "electric field gradients and quadrupole couplings", "method": {"name": "r²SCAN", "program": "dft", "known_error": "In our tests on 74 crystals, 83 quadrupole couplings of various elements lay typically 10% from the measured ones, and within 25% four times in five, though small ones can be far off."}, "notes": ["The gradients are for atoms at rest. Vzz is the tensor's principal value of largest size. A coupling is the size of eQVzz/h, for the isotope's tabulated quadrupole moment Q (Stone, IAEA, INDC(NDS)-0833, 2021). A site's number counts its element's sites in the structure's order."], "caution": "Some of these results are doubtful; see the notes after them.", "structure": {"cell": {"a": 3.813, "b": 4.021, "c": 10.187}, "sites": [["Sc", "2a", 0, 0, 0], ["Zr", "2b", 0.5, 0, 0.2792], ["Ga", "2a", 0, 0, 0.7238], ["Ga", "2b", 0.5, 0, 0.5594]], "relaxed_in": "r²SCAN", "starting_structure": "a calculated one from the Alexandria database"}, "values": {"sites": {"Sc": {"Vzz_1e21_V_per_m2": -0.95, "asymmetry": 0.86, "isotope": "45Sc", "quadrupole_coupling_size_MHz": 5.04, "highest_NQR_line_MHz": 0.995}, "Zr": {"Vzz_1e21_V_per_m2": 1.65, "asymmetry": 0.26, "isotope": "91Zr", "quadrupole_coupling_size_MHz": 7.04, "highest_NQR_line_MHz": 2.08}, "Ga1": {"Vzz_1e21_V_per_m2": -3.47, "asymmetry": 0.3, "Vzz_axis": "along b", "isotope": "69Ga", "quadrupole_coupling_size_MHz": 14.3, "highest_NQR_line_MHz": 7.28}, "Ga2": {"Vzz_1e21_V_per_m2": 4.62, "asymmetry": 0.05, "Vzz_axis": "along a", "isotope": "69Ga", "quadrupole_coupling_size_MHz": 19.1, "highest_NQR_line_MHz": 9.55}}}, "ground_state": {"method": "r²SCAN", "program": "dft", "energy_above_hull_meV_per_atom": 19, "magnetic_order": "none"}, "notes_on_the_results": {"notes": ["By Löwdin's projections, Ga1's p orbital along the axis of Vzz holds 0.95 electrons, and the two across it 0.84 each on average; Ga2's p orbital along the axis of Vzz holds 0.77 electrons, and the two across it 0.93 each on average. These counts move charge from anions to cations, so they compare only between sites with like neighbours, and to about 0.03 electron. In our tests an imbalance of under 0.2 electron followed the gradient poorly.", "At Sc and Zr, a coarser mesh of k-points may change the gradient by up to a quarter, or by 0.04 × 10²¹ V/m² where it is small.", "Where the asymmetry is near 1, Vzz's sign and axis say little."]}, "run_times": {"this_property": ["r²SCAN single point with electric field gradients, 2 runs (4 atoms): 13 s (4,800 k-points) and 42 s (12,936 k-points) on 16 vCPUs (AMD EPYC).", "r²SCAN single point (4 atoms, 2,646 k-points): 51 s on 4 vCPUs (AMD EPYC).", "Together these used 18 vCPU-minutes."]}}